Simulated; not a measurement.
{"formula": "(O2)Bi2F7", "space_group": "C2/m", "property": "band gap", "method": {"name": "HSE06, without phonons or spin–orbit coupling", "program": "dft", "known_error": "In our tests HSE06 left no gap in two magnets that are measured to have one of about 1 eV or more."}, "notes": ["The calculation keeps the crystal's symmetry, so it could miss a gap that needs orbitals or charges to order, or atoms to pair.", "The remaining notes are on the crystal's structure and ground state.", "r²SCAN+rVV10 can give a metal moments that are too large, or that the real one lacks, and can choose the wrong order."], "caution": "The crystal's structure or ground state is in some doubt; see the notes after the results.", "values": {"band_gap_eV": 0.0, "sizes_of_the_largest_moments_within_atomic_spheres_μB": {"O": 0.52}}, "structure": {"cell": {"a": 8.288, "b": 7.405, "c": 9.539, "beta": 126.69}, "sites": [["Bi", "4i", 0.279, 0, 0.5059], ["O", "4g", 0, 0.08, 0], ["F", "2c", 0, 0, 0.5], ["F", "4i", 0.3835, 0, 0.3378], ["F", "8j", 0.1274, 0.2428, 0.3311]], "relaxed_in": "r²SCAN+rVV10", "starting_structure": "a calculated one from the Alexandria database"}, "ground_state": {"method": "r²SCAN+rVV10", "program": "dft", "energy_above_hull_meV_per_atom": 144, "band_gap_eV": 0.0, "band_gap_with_spin_orbit_eV": 0.0, "magnetic_order": "antiferromagnetic", "kind_of_order_is_decided_in_this_method": false}, "notes_on_the_results": {"notes": ["The remaining notes are on the crystal's structure and ground state.", "The crystal's relaxation moved far from the starting structure.", "The magnetic order is undecided, since the lowest states are too close to rank with confidence.", "The crystal's O₂ or O₃ groups have unpaired electrons, which r²SCAN+rVV10 spreads into a band. The superoxides of K, Rb and Cs are really insulators (Kováčik et al., 2012, arXiv:1206.1423), and this crystal may well be one too."]}, "run_times": {"this_property": ["HSE06 single point with band energies (22 atoms, 36 k-points, bands at 9 k-points, spin-polarised): 77 s on 32 vCPUs (Intel Xeon)."]}}